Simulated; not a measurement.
{"material": "amorphous C₅₈Si₄₂ at 2.582 g/cm³", "family": "covalent amorphous films", "design": {"base": "Si", "second": "C", "second_percent": 58, "third": null, "third_percent": 0, "fourth": null, "fourth_percent": 0, "packing": 97}, "nominal_atomic_percent": {"C": 58.0, "Si": 42.0}, "method": "One cell of this glass, which learned potentials quenched from the melt and DFT then relaxed. One cell's values scatter about the glass's. Springs hindered gas molecules from forming while it was hot, and where there is Si they also hinder any O from bonding to C or H. The density is an input. So fast a quench leaves far more dangling bonds than a real film has, and the composition may really crystallise or unmix. VASP then calculated the cells in r²SCAN+rVV10 at one k-point, without spin. A cell counts as relaxed if no force is over 0.15 eV/Å. A learned potential proposes how the ions follow a strain or a field, and directions in which it slides are pinned. That can leave one cell's modulus a fifth too high. The moduli are Voigt's averages, an upper bound. Neighbours are counted within 0.4 Å of the sum of their covalent radii but not across four-membered rings, and their means are over the atoms other than hydrogen. The mean bond length averages each kind of bond's median, and leaves out bonds to hydrogen. The formation energy is from the elements' crystals and molecules, whose runs had their own cutoff and k-meshes, with no correction. The electrons' responses are plain r²SCAN's. The spectrum is of independent electrons on a finer mesh, with the empty bands raised by HSE06's shift. The index is at 633 nm, from ε∞ in a finite field, with that spectrum's dispersion. A defect's absorption can pull a cell's index below √ε∞.", "check_against_measurements": {"summary": "Against measurements on deposited films, at their measured densities, this method's mean error, and its root-mean-square error in a change, were: Young's modulus 15% high and 31% (9 cases, and 4 with no value); index 31% high and 76% (10 cases, and 7 with no value); dielectric constant κ 4% low and 23% (13 cases, and 1 with no value). Over amorphous materials of all sorts, they were 1% high and 2% for 50 bond lengths, and 1% high and 13% for 53 coordination numbers. The index did no better than predicting no change. No formation energy or thermal conductivity was compared.", "properties": {"Young's modulus": {"bar": "missed, with an error in a change of 31%, against a bar of 22% and 143% for predicting no change", "least_change_taken_as_resolved": "37%"}, "dielectric constant κ": {"bar": "missed, with an error in a change of 23%, against a bar of 15% and 40% for predicting no change", "least_change_taken_as_resolved": "27%"}, "mean bond length": {"bar": "missed, with an error in a change of 2.7% among films, against a bar of 2% and 22% for predicting no change", "least_change_taken_as_resolved": "4%"}, "mean coordination number": {"bar": "missed, with an error in a change of 13% (15% among films), against a bar of 10% and 69% for predicting no change", "least_change_taken_as_resolved": "17%"}}, "failed": {"refractive index": "an error in a change of 76%, against a bar of 3.5% and 18% for predicting no change"}}, "atoms_in_the_cell": {"C": 58, "Si": 42}, "density_g_per_cm3": 2.582, "youngs_modulus_gpa": 251.273, "mean_coordination": 3.76, "mean_bond_length_angstrom": 1.88, "formation_energy_ev_per_atom": 0.399, "pressure_gpa": -7.801, "static_dielectric_constant": 12.389, "refractive_index": 2.903, "bulk_modulus_gpa": 133.123, "shear_modulus_gpa": 105.985, "electronic_dielectric_constant": 8.272, "hse06_gap_between_levels_at_gamma_ev": 1.138, "failures": [], "structure_from_the_learned_potential": {"cubic_cell_side_angstrom": 10.646, "positions_angstrom": {"C": [[9.686, 10.533, 9.801], [6.657, 3.949, 7.221], [6.299, 7.298, 8.199], [3.812, 10.041, 0.289], [6.401, 6.238, 5.121], [4.448, 8.241, 4.283], [6.402, 10.607, 9.889], [4.85, 9.153, 1.171], [0.843, 3.935, 10.445], [4.729, 2.174, 0.965], [4.633, 1.937, 8.595], [0.802, 5.413, 10.207], [5.551, 6.417, 2.142], [8.78, 4.399, 1.144], [8.422, 0.561, 7.203], [4.54, 3.386, 1.635], [1.46, 1.232, 0.725], [8.731, 6.577, 2.894], [5.915, 0.626, 6.004], [5.457, 4.705, 7.663], [9.45, 8.191, 0.848], [4.791, 8.674, 5.513], [2.963, 0.226, 3.127], [9.434, 7.282, 8.59], [10.507, 3.151, 9.771], [7.016, 3.997, 3.47], [10.412, 1.153, 3.628], [0.614, 3.302, 5.504], [7.934, 8.453, 5.903], [3.103, 10.539, 7.518], [9.946, 7.098, 1.951], [7.685, 1.49, 1.522], [4.93, 3.192, 5.364], [3.943, 2.94, 8.183], [7.881, 8.01, 0.44], [2.185, 1.122, 7.195], [8.048, 0.003, 1.842], [0.771, 8.862, 5.282], [0.89, 10.466, 1.283], [4.061, 6.343, 10.157], [3.457, 0.834, 4.474], [0.869, 8.872, 3.999], [9.587, 6.198, 5.714], [1.201, 5.654, 7.237], [9.241, 1.473, 6.909], [0.654, 4.495, 2.651], [7.212, 5.321, 9.882], [1.135, 1.541, 7.952], [2.415, 5.588, 7.823], [7.657, 2.387, 9.642], [3.298, 3.77, 2.216], [9.813, 3.853, 8.525], [2.573, 7.905, 1.827], [0.561, 8.731, 6.592], [1.341, 5.51, 3.671], [7.438, 5.028, 0.727], [3.496, 3.728, 5.409], [1.488, 8.391, 9.501]], "Si": [[9.664, 10.084, 1.004], [0.455, 1.304, 9.709], [4.556, 0.126, 9.255], [10.537, 2.715, 7.12], [0.504, 5.266, 5.488], [10.391, 2.984, 3.87], [7.111, 2.144, 3.196], [5.514, 5.904, 9.106], [10.471, 5.673, 8.568], [5.017, 6.503, 3.888], [5.205, 1.591, 4.427], [2.354, 2.218, 5.526], [6.261, 7.622, 6.44], [1.076, 7.316, 2.877], [9.523, 7.699, 6.763], [8.744, 4.522, 3.044], [6.351, 1.665, 0.163], [3.716, 9.138, 2.787], [8.036, 0.579, 9.088], [5.99, 4.595, 1.926], [5.707, 2.301, 6.909], [3.709, 4.466, 7.119], [4.235, 10.39, 5.959], [10.242, 8.523, 9.718], [2.121, 9.154, 0.464], [8.766, 2.688, 0.456], [6.726, 9.522, 0.767], [2.4, 6.314, 9.565], [8.671, 0.523, 3.729], [7.62, 10.295, 5.737], [10.386, 5.405, 1.183], [7.856, 3.941, 8.7], [8.238, 6.903, 4.714], [3.155, 4.829, 3.786], [4.27, 7.257, 1.04], [7.333, 6.712, 1.65], [7.714, 7.093, 9.323], [1.64, 3.295, 1.446], [3.327, 0.951, 1.264], [6.403, 4.404, 5.265], [1.788, 9.187, 7.867], [1.081, 10.596, 3.125]]}}, "structure_relaxed_by_dft": {"cubic_cell_side_angstrom": 10.646, "positions_angstrom": {"C": [[9.674, 10.487, 9.78], [6.774, 4.043, 7.165], [6.257, 6.688, 7.908], [3.777, 10.037, 0.318], [6.454, 6.29, 4.989], [4.456, 8.273, 4.273], [6.357, 10.586, 9.847], [4.836, 9.163, 1.197], [0.857, 3.896, 10.436], [4.687, 2.178, 0.942], [4.378, 1.937, 8.88], [0.814, 5.37, 10.205], [5.554, 6.396, 2.109], [8.812, 4.369, 1.156], [8.43, 0.595, 7.202], [4.532, 3.382, 1.668], [1.414, 1.203, 0.735], [8.744, 6.599, 2.859], [5.926, 0.725, 6.043], [5.692, 5.166, 7.579], [9.428, 8.163, 0.806], [4.824, 8.702, 5.524], [2.945, 0.266, 3.144], [9.413, 7.22, 8.572], [10.526, 3.123, 9.759], [7.051, 3.973, 3.466], [10.385, 1.149, 3.69], [0.641, 3.341, 5.51], [7.908, 8.462, 5.96], [3.109, 10.523, 7.554], [9.961, 7.097, 1.911], [7.643, 1.476, 1.507], [4.969, 3.31, 5.299], [4.25, 2.917, 8.087], [7.834, 7.96, 0.364], [2.203, 1.15, 7.232], [8.028, 10.626, 1.844], [0.753, 8.883, 5.307], [0.844, 10.433, 1.302], [4.007, 6.386, 10.215], [3.466, 0.893, 4.499], [0.846, 8.874, 4.012], [9.6, 6.219, 5.69], [1.255, 5.67, 7.204], [9.22, 1.514, 6.85], [0.634, 4.472, 2.658], [7.184, 5.201, 9.934], [1.124, 1.544, 7.966], [2.459, 5.622, 7.854], [7.657, 2.341, 9.626], [3.292, 3.74, 2.257], [9.824, 3.833, 8.532], [2.576, 7.919, 1.865], [0.522, 8.772, 6.614], [1.358, 5.526, 3.672], [7.445, 4.95, 0.764], [3.537, 3.827, 5.459], [1.482, 8.328, 9.521]], "Si": [[9.623, 10.045, 0.999], [0.443, 1.261, 9.721], [4.471, 0.087, 9.308], [10.564, 2.746, 7.099], [0.534, 5.305, 5.471], [10.396, 2.997, 3.893], [7.122, 2.133, 3.194], [5.432, 5.766, 9.336], [10.494, 5.639, 8.533], [5.012, 6.532, 3.848], [5.192, 1.663, 4.419], [2.388, 2.292, 5.568], [6.247, 7.582, 6.315], [1.078, 7.312, 2.886], [9.494, 7.69, 6.761], [8.783, 4.508, 3.067], [6.316, 1.651, 0.153], [3.704, 9.179, 2.813], [8.028, 0.551, 9.096], [5.988, 4.559, 1.968], [5.74, 2.468, 6.813], [3.892, 4.636, 7.156], [4.252, 10.42, 5.978], [10.211, 8.469, 9.71], [2.094, 9.134, 0.498], [8.726, 2.674, 0.477], [6.706, 9.494, 0.759], [2.346, 6.379, 9.581], [8.64, 0.513, 3.742], [7.604, 10.297, 5.739], [10.391, 5.388, 1.196], [7.871, 3.885, 8.681], [8.277, 6.926, 4.659], [3.161, 4.868, 3.809], [4.266, 7.282, 1.088], [7.334, 6.678, 1.624], [7.695, 6.877, 9.243], [1.628, 3.259, 1.49], [3.279, 0.972, 1.28], [6.473, 4.473, 5.208], [1.792, 9.164, 7.88], [1.054, 10.6, 3.154]]}}, "run_times": ["melt and quenches on learned NEPs in LAMMPS, and an anneal on PET-MAD-S 1.6, 6 runs (100 atoms): 3,780 to 3,918 s each on 4 vCPUs (Intel Xeon).", "r²SCAN+rVV10 relaxation in VASP, 6 runs (100 atoms): 215 to 1,073 s each on 16 vCPUs (AMD EPYC, Intel Xeon).", "r²SCAN response to a field in VASP, with no result, 2 runs: 40 to 88 s each on 16 vCPUs (AMD EPYC, Intel Xeon).", "r²SCAN+rVV10 elastic constants in VASP, 6 runs (100 atoms): 512 to 1,295 s each on 16 vCPUs (AMD EPYC, Intel Xeon).", "HSE06 levels in VASP, 4 runs (100 atoms): 60 to 589 s each on 16 vCPUs (AMD EPYC, Intel Xeon).", "r²SCAN optical spectrum in VASP, 4 runs (100 atoms): 371 to 543 s each on 16 vCPUs (AMD EPYC, Intel Xeon).", "r²SCAN response to a field in VASP, 2 runs (100 atoms): 1,286 to 1,541 s each on 16 vCPUs (AMD EPYC).", "r²SCAN+rVV10 force constants in VASP, 2 runs (100 atoms): 473 to 701 s each on 16 vCPUs (AMD EPYC)."]}